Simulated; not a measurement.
{"formula": "Ba3H5Br", "space_group": "Cmcm", "property": "refractive index and optical absorption", "method": {"name": "r²SCAN by independent particles, moved to HSE06's gap, without excitons, local fields, phonons or spin–orbit coupling", "program": "dft", "known_error": "In our tests on 54 crystals with direct gaps over 1.2 eV, it missed the refractive index measured below the gap by 3% on average, while Abbe numbers were about a quarter too high, and absorption near the edge was often only half the measured."}, "notes": ["The onsets share the error of HSE06's gap. In our tests on 150 semiconductors to which it gave 1 to 4 eV, HSE06 missed the measured gap by 0.3 eV on average, and was up to about 1 eV too narrow in ionic ones.", "Coordinates of k are in the reciprocal axes of the conventional cell.", "The remaining notes are on the crystal's structure and ground state.", "The gap in r²SCAN is typically 20 to 30% too narrow, by our tests."], "structure": {"cell": {"a": 4.29, "b": 14.1, "c": 12.536}, "sites": [["Ba", "4c", 0, 0.0958, 0.25], ["Ba", "8f", 0, 0.377, 0.0434], ["H", "4a", 0, 0, 0], ["H", "8f", 0, 0.192, 0.0637], ["H", "8f", 0, 0.4569, 0.6434], ["Br", "4c", 0, 0.8244, 0.25]], "relaxed_in": "r²SCAN", "starting_structure": "a calculated one from the Alexandria database"}, "values": {"refractive_index_at_long_wavelengths": 1.93, "electronic_permittivity": 3.74, "refractive_index_at_589_nm": 2.0, "birefringence_at_long_wavelengths": 0.002, "birefringence_at_589_nm": 0.007, "abbe_number": 19, "onset_of_direct_absorption_at_1_per_μm_eV": 3.82, "onset_above_band_gap_eV": 0.27, "onset_of_direct_absorption_at_10_per_μm_eV": 4.25, "direct_absorption_at_589_nm_per_μm": 0, "efficiency_of_an_ideal_solar_cell_0.5_μm_thick_by_direct_absorption_percent": 0.2}, "ground_state": {"method": "r²SCAN", "program": "dft", "energy_above_hull_meV_per_atom": 23, "magnetic_order": "none"}, "notes_on_the_results": {"notes": ["Every transition is moved up by 0.50 eV, which makes the least direct gap 3.75 eV, as in HSE06. The band gap in HSE06 is 3.56 eV, and without phonons nothing is absorbed between the two.", "The transition across r²SCAN's least direct gap, at the zone-boundary point k = (0, 1, 0), is allowed: its Kane energy 2|p|²/m is 1.37 eV, as a mean over polarisations (0.00 along a, 0.00 along b and 4.1 along c).", "Some polarisation reaches 1 per μm at 3.76 eV, and at 4.21 eV all of them do, a spread of 0.45 eV. By axis, it is first reached at 4.21 eV along a, 3.88 eV along b and 3.76 eV along c.", "Up to 11 eV, the mean ε₂, smoothed by 0.1 eV, has peaks of 4.6 at 6.2 eV, 4.3 at 6.9 eV and 4.6 at 7.5 eV."]}, "run_times": {"this_property": ["HSE06 single point with band energies (18 atoms, 20 k-points, bands at 5 k-points): 15 s on 16 vCPUs (Intel Xeon).", "r²SCAN single point with independent-particle optics (18 atoms, 81 k-points, 144 bands, k·p interpolation between the k-points): 64 s on 4 vCPUs (Intel Xeon).", "r²SCAN single point with independent-particle optics (18 atoms, 81 k-points, 1 k-point for the optics, 64 empty bands): 22 s on 4 vCPUs (Intel Xeon).", "Together these used 9.7 vCPU-minutes."]}}